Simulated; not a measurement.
{"formula": "Y2Zr3Ga4", "space_group": "P2_1/c", "property": "magnetic ordering temperature, exchange couplings and magnons", "method": {"name": "r²SCAN linear response, with a classical Monte Carlo", "program": "The DFT code and UppASD 6.0.2"}, "notes": ["The spins are turned slightly, with all the electrons free to relax, and the energy is mapped on E = −Σ J e·e over pairs of unit vectors, so a positive J favours parallel spins.", "The Curie–Weiss temperature is much rougher than an ordering temperature, and can have the wrong sign where couplings compete.", "A coupling's neighbours are the number of such pairs that an atom of its first site has, on average.", "An element's sites are numbered as they come in the structure.", "The remaining notes are on the crystal's structure and ground state.", "r²SCAN can give a metal moments that are too large, or that the real one lacks, and can choose the wrong order."], "caution": "Some of these results are doubtful; see the notes after them.", "values": {"curie_temperature_K": 180, "mean_field_temperature_K": 269, "curie_weiss_temperature_K": 239, "model_keeps_the_order": true, "magnon_bandwidth_meV": 317, "spin_wave_stiffness_meV_Å2": 591, "exchange_stiffness_pJ_per_m": 2.7, "mean_spins_with_what_they_induce_μB": {"Zr1": 1.19, "Zr2": 0.51}, "chief_couplings": [{"pair": "Zr1–Zr2", "distance_Å": 3.25, "neighbours": 2, "J_meV": 16.7}, {"pair": "Zr1–Zr2", "distance_Å": 3.27, "neighbours": 2, "J_meV": 20.1}, {"pair": "Zr1–Zr2", "distance_Å": 5.37, "neighbours": 2, "J_meV": 1.8}, {"pair": "Zr1–Zr2", "distance_Å": 5.58, "neighbours": 2, "J_meV": 1.4}, {"pair": "Zr1–Zr2", "distance_Å": 8.22, "neighbours": 2, "J_meV": 1.0}, {"pair": "Zr2–Zr2", "distance_Å": 3.77, "neighbours": 2, "J_meV": -2.2}, {"pair": "Zr2–Zr2", "distance_Å": 5.15, "neighbours": 1, "J_meV": 2.3}, {"pair": "Zr1–Zr1", "distance_Å": 5.23, "neighbours": 4, "J_meV": 2.4}]}, "structure": {"cell": {"a": 7.515, "b": 7.54, "c": 7.25, "beta": 107.69}, "sites": [["Y", "4e", 0.3085, 0.1736, 0.4288], ["Zr", "2a", 0, 0, 0], ["Zr", "4e", 0.2504, 0.6808, 0.2514], ["Ga", "4e", 0.006, 0.1212, 0.627], ["Ga", "4e", 0.4209, 0.5352, 0.6334]], "relaxed_in": "r²SCAN", "starting_structure": "a calculated one from the Alexandria database"}, "ground_state": {"method": "r²SCAN", "program": "dft", "energy_above_hull_meV_per_atom": 6, "magnetic_order": "ferromagnetic"}, "notes_on_the_results": {"notes": ["In this calculation it is a metal. The moment on Y (0.20 μB) counts as induced, and not as a spin. Induced moments are by Hirshfeld's partitioning.", "All of one atom's couplings add up to: Zr1 +93.3, Zr2 +53.1 meV. The model fades them out between 12 and 24 Å, and each sum is of the faded ones, though the chief couplings are given whole.", "In the model this order is stable against every small turn, so no spiral, canting or other order lies lower.", "Moments this small change their size as they turn, which the model leaves out, so the temperatures may be wrong by a factor of two or more.", "The magnons are from linear spin-wave theory without anisotropy. Their stiffness is the geometric mean of three principal values that run from 390 to 780 meV Å². The higher magnons would be broadened by the electrons' spin flips. The model holds these small moments at a fixed size, so its magnons may be far off.", "The response is on a k-mesh of 288 points, with a smearing of 0.1 eV.", "A metal's distant couplings converge slowly. In our test on 142 metals of up to 16 atoms, by the force theorem, a k-mesh 1.5 times as fine, with the couplings faded out by 36 Å, changed the mean-field temperature by a median 1%. It changed those stiffnesses and magnon speeds that we would give as values by a median 3%, and one in ten by over 14%, and it reversed the order's stability against small turns in 9 of the metals."]}, "run_times": {"this_property": ["r²SCAN single point (18 atoms, 36 k-points, spin-polarised, light settings): 39 s on 4 vCPUs (Intel Xeon).", "r²SCAN single point with exchange couplings (18 atoms, 288 k-points, spin-polarised): 13 min on 16 vCPUs (Intel Xeon).", "UppASD, classical Heisenberg Monte Carlo temperature scan with the model's ground state and spin waves (6 spins and 2,674 couplings per cell, supercells of some thousands of spins): 8.7 min on 2 vCPUs (AMD EPYC).", "Together these used 3.9 vCPU-hours."]}}